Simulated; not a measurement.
{"formula": "Sc2FeAu", "space_group": "P4/mmm", "property": "magnetocrystalline anisotropy and orbital moments", "method": {"name": "r²SCAN with spin–orbit coupling, in the projected form, by second variation, summed by tetrahedra", "program": "dft", "known_error": "On 20 ferromagnetic metals in our tests, given their measured structures and orders, it had the measured easy direction for 16 and the anisotropy constant within a factor of two for 10, but another order can reverse its sign. r²SCAN has no unique form for spins that can tilt. On 60 random magnets with small cells, in the DFT code but with smearing, older PAW data and coarser k-meshes, the spin–orbit part in its multicollinear form, which we trust less, differed from the projected form's by a median of 21%, and had the other sign for 6. In the projected form, second variation came within 10% of self-consistent runs for 56 of the 58 of those that had both."}, "notes": ["With so heavy an element, second variation can be a third off a self-consistent result.", "The anisotropy is for 0 K, and includes the dipolar energy. We haven't tested the orbital moments against measurements.", "The remaining notes are on the crystal's structure and ground state.", "r²SCAN puts the magnetic metals Cr, Fe and Co too low in energy beside many of their compounds, so one that has been made can seem unstable, most of all where that element is among its competing phases.", "r²SCAN can give a metal moments that are too large, or that the real one lacks, and can choose the wrong order."], "structure": {"cell": {"a": 3.284, "c": 6.607}, "sites": [["Sc", "2g", 0, 0, 0.2329], ["Fe", "1c", 0.5, 0.5, 0], ["Au", "1d", 0.5, 0.5, 0.5]], "relaxed_in": "r²SCAN", "starting_structure": "a calculated one from the Alexandria database"}, "values": {"anisotropy_constant_MJ_per_m3": 3.46, "anisotropy_energy_meV_per_magnetic_atom": 1.5, "easy_axis": "c", "direction_is_clear_of_the_k_point_error": true, "spin_magnetisation_T": 0.19, "orbital_moments_μB": {"spins along c": {"Sc": 0.009, "Fe": 0.058, "Au": 0.007}, "spins along a": {"Sc": -0.012, "Fe": 0.061, "Au": 0.015}}}, "ground_state": {"method": "r²SCAN", "program": "dft", "energy_above_hull_meV_per_atom": 126, "magnetic_order": "ferromagnetic"}, "notes_on_the_results": {"notes": ["Spin–orbit coupling is added to the collinear state by second variation. In r²SCAN the spin moments within atomic spheres are Sc −0.31, Fe 2.31 μB. The magnetic atoms are taken to be those of Fe.", "The easy axis is c. Spins at right angles to it, along a, cost 1.54 meV per magnetic atom more, so K = 3.46 MJ/m³, to within about 0.23 from the k-points and how they are summed. Within the plane, a is easier than [110] by 0.28 meV per magnetic atom.", "In meV per magnetic atom, the energy along a less that along c is made of +1.37 from spin–orbit coupling in second variation with smearing, +0.18 from removing the smearing and −0.02 from the dipolar fields between the atoms (without a sample's shape). Half the change in each element's spin–orbit energy is Sc −0.09, Fe +0.01, Au +1.09. That splits what two elements cause together equally between them, and would add up to the first part if second order were exact.", "Orbital moments are means over a site's atoms, projected on orthogonalised (Löwdin) atomic orbitals, in second variation, and positive where parallel to the atom's spin.", "The anisotropy field 2|K|/M would be 45.9 T and the hardness 11.01, but no field, magnetic hardness or energy product is given as a value where μ₀M is under 0.2 T.", "The dipolar part is summed over the spin density of the run without spin–orbit coupling. It leaves out each atom's field on itself, taking an atom to be all the points that lie nearest to it.", "In its projected form, r²SCAN sees the spin density only along the direction that is being tested, so a tilt of the spins away from that direction has no exchange field.", "The finest k-mesh has 13,824 points. The directions' energies are summed on it by tetrahedra, which have no smearing but converge more slowly with the k-mesh. The density, the spin and orbital moments and the elements' shares have a Gaussian smearing of 0.1 eV. The PAW data and the cutoff, of 561 eV, are the defaults of the DFT code."]}, "run_times": {"this_property": ["r²SCAN single point (4 atoms, 512 k-points, spin-polarised): 41 s on 4 vCPUs (Intel Xeon).", "NumPy and SciPy, dipolar sum over the spin density: 4 s on 4 vCPUs (Intel Xeon).", "r²SCAN single point with force-theorem magnetic anisotropy, continued from the converged state, 2 runs (4 atoms, 512 k-points, spin-polarised): 4.2 min (4,096-point k-mesh for the non-self-consistent bands) and 8.4 min (13,824-point k-mesh for the non-self-consistent bands) on 4 vCPUs (Intel Xeon).", "Together these used 53 vCPU-minutes."]}}